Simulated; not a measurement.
{"formula": "Ba4Ta2O9", "space_group": "C2/c", "property": "relaxed structure and formation energy", "method": {"name": "r²SCAN", "program": "dft", "known_error": "On oxides and halides in our tests, it missed measured formation enthalpies by 0.07 eV per atom and volumes by 1% on average. Its competing phases and elements may have used any of our builds. Put on one zero, their energies agreed within 0.13 meV per atom in nine of ten, but about one magnetic run in fifty ended in another state."}, "notes": ["The values with spin–orbit coupling rest on a further run, with no atom moved. All the others leave it out.", "The hull is built from a list of measured and predicted phases of these elements, in the same method. Most of those were relaxed by a learned potential and then loosely by DFT, which in a few left the potential's cell as it was.", "In our tests the cohesive energies of 22 transition metals missed by 0.4 eV per atom on average, and a compound carries its elements' errors in proportion.", "A label such as Ba1 counts that element's sites, in the structure's order.", "The formation energy is relative to bcc Ba, bcc Ta and O₂ molecules.", "In a wide-gap oxide of Ti, V, Nb, Ta, Mo or W, the gap in r²SCAN is typically 0 to 15% below the measured edge of absorption, by our tests."], "values": {"formation_energy_eV_per_atom": -3.212, "energy_above_hull_meV_per_atom": 20, "cohesive_energy_eV_per_atom": 6.52, "band_gap_eV": 3.98, "gap_is_direct": false, "least_direct_gap_eV": 4.12, "density_g_per_cm3": 7.02, "volume_Å3_per_atom": 16.63, "magnetic_order": "none", "formation_energy_with_spin_orbit_eV_per_atom": -3.211, "band_gap_with_spin_orbit_eV": 3.95, "least_direct_gap_with_spin_orbit_eV": 4.07, "dimensions_of_bonding": 3, "is_polar": false, "nearest_neighbours_Å": {"Ta–O": 1.88, "Ba–O": 2.57}, "neighbours": {"Ba1": "6 O (2 at 2.57, 2 at 2.58 and 2 at 2.61 Å) [BaO₆ octahedron, angles 76 to 104°]", "Ba2": "12 O at 2.75 to 3.24 Å [distorted BaO₁₂ cuboctahedron]", "Ba3": "10 O at 2.63 to 3.62 Å and 4 Ta at 3.51 to 3.58 Å [2 more O at 4.08 to 4.19 Å]", "Ta": "6 O at 1.88 to 2.27 Å [TaO₆ octahedron, uneven bonds, angles 82 to 96°]", "O1": "2 Ta at 2.17 Å (168° apart) and 4 Ba (1 at 2.79, 2 at 2.80 and 1 at 3.24 Å)", "O2": "1 Ta at 1.91 Å and 4 Ba (3 at 2.57 to 2.78 and 1 at 3.16 Å)", "O3": "1 Ta at 1.88 Å and 5 Ba (2 at 2.61 to 2.83, 2 at 3.17 to 3.21 and 1 at 3.62 Å)", "O4": "1 Ta at 1.89 Å and 3 Ba (1 at 2.58, 1 at 2.63 and 1 at 2.87 Å)", "O5": "2 Ta at 2.08 and 2.27 Å (173° apart) and 4 Ba at 2.74 to 3.10 Å"}, "shortest_distances_of_other_pairs_Å": {"Ba–Ba": 3.84}, "lowest_mixture_of_other_formulas": [{"formula": "Ba5Ta2O10", "space_group": "Cmc2_1", "share_of_atoms": 0.68, "formation_energy_eV_per_atom": -3.172, "structure_is_by_analogy": true}, {"formula": "Ba5Ta4O15", "space_group": "P-3m1", "share_of_atoms": 0.32, "formation_energy_eV_per_atom": -3.315, "structure_is_from": "the Materials Project"}], "energy_above_that_mixture_meV_per_atom": 5}, "measured": ["Measured on Ba4Ta2O9 (P63/m): volume 17.83 Å³/atom (diffraction)."], "structure": {"cell": {"a": 10.234, "b": 6.029, "c": 16.172, "beta": 90.5}, "sites": [["Ba", "4a", 0, 0, 0], ["Ba", "4e", 0, 0.0138, 0.25], ["Ba", "8f", 0.165, 0.4863, 0.6138], ["Ta", "8f", 0.1683, 0.4869, 0.831], ["O", "4e", 0, 0.4771, 0.25], ["O", "8f", 0.0696, 0.2538, 0.8806], ["O", "8f", 0.1138, 0.2891, 0.4042], ["O", "8f", 0.173, 0.0784, 0.1131], ["O", "8f", 0.2409, 0.2211, 0.7435]], "relaxed_in": "r²SCAN", "before_relaxation": {"source": "a calculated one from the Alexandria database", "space_group": "C2/c", "cell": {"a": 10.361, "b": 6.117, "c": 16.429, "beta": 90.51}, "sites": [["Ba", "4a", 0, 0, 0], ["Ba", "4e", 0, 0.012, 0.25], ["Ba", "8f", 0.1654, 0.4868, 0.6176], ["Ta", "8f", 0.168, 0.489, 0.8322], ["O", "4e", 0, 0.4762, 0.25], ["O", "8f", 0.0674, 0.2568, 0.8802], ["O", "8f", 0.115, 0.2865, 0.4039], ["O", "8f", 0.1744, 0.0802, 0.1125], ["O", "8f", 0.2412, 0.2118, 0.7439]]}}, "notes_on_the_results": {"notes": ["DFT reaches this structure both by itself and after a learned potential has taken the relaxation's first steps. No distortion of lower symmetry was looked for, except any that an order of spins or orbitals brings, so the crystal may be unstable against one.", "Through its 6 O, Ba1 shares faces with 4 Ba, edges with 4 Ba, and corners with 6 Ta. Through its 12 O, Ba2 shares faces with 8 Ba and 6 Ta, and corners with 8 Ba. Through its 10 O, Ba3 shares faces with 4 Ba and 4 Ta, edges with 4 Ba, and corners with 10 Ba and 1 Ta. Through its 6 O, Ta shares faces with 7 Ba, and corners with 4 Ba and 3 Ta (Ta–O–Ta 168 to 173°).", "The crystal lies 20 meV per atom above another structure of this formula, one from the Materials Project in space group P6_3/m. That structure has a formation energy of −3.232 eV per atom and 17.7 Å³ per atom, and is listed with 30 atoms in its primitive cell. On its own mesh of k-points, that structure's gap is 4.6 eV in r²SCAN. The Materials Project or the COD lists a sample in that space group.", "No moments survive from a start with parallel spins.", "The band gap is indirect, from the zone-boundary point k = (0.5, 0.5, 0) to Γ. The least direct gap lies at Γ. Here k is in the reciprocal axes of the conventional cell."]}, "run_times": {"relaxation_and_ground_state": ["The learned potential PET-MAD, first guess at the structure, which DFT may not use (30 atoms): 15 s on 4 vCPUs (AMD EPYC).", "r²SCAN single point, 3 runs (30 atoms): from 12 s (24 k-points, spin-polarised) to 19 s (98 k-points) on 16 vCPUs (AMD EPYC), summing to 46 s.", "r²SCAN single point (30 atoms, 12 k-points): 14 s on 4 vCPUs (AMD EPYC).", "r²SCAN relaxation, 2 runs (30 atoms): 11 s (12 k-points, 6 steps) and 20 s (24 k-points, 7 steps) on 16 vCPUs (AMD EPYC).", "r²SCAN single point with band energies, 2 runs (30 atoms, 24 k-points): 17 s (bands at 42 k-points) and 20 s (bands at 50 k-points) on 16 vCPUs (AMD EPYC).", "r²SCAN+SOC single point with band energies (30 atoms, 12 k-points, bands at 11 k-points): 20 s on 16 vCPUs (AMD EPYC).", "Together these used 38 vCPU-minutes."]}}